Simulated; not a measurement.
{"molecule": "GaH(NEtMe)", "what": "The cross section and rate for the ionisation of (ethylmethylamido)hydridogallium by electrons, with its polarisability, in the gas", "formula": "C3H9GaN", "ligands": {"NEtMe": "ethylmethylamido"}, "about": "Each species is calculated as one molecule in vacuum, in its lowest form found. Molecules are chosen to fill series, and some have never been made.", "series": ["The ions of MH(NEtMe), in the gas", "The ions of Ga(NEtMe)X, in the gas", "The ions of GaHX, in the gas", "The ions of GaH₂₋ₙ(NEtMe)ₙ, in the gas"], "method": {"structure": "The lowest form found of the neutral, a doublet, from starts that the learned potential OrbMol-v2 proposed. It was relaxed in ωB97X-D3(BJ), in PySCF.", "cross_section": "The binary-encounter-Bethe (BEB) model of Kim and Rudd (Phys. Rev. A 50, 3954), a formula with no fitted constant, on the binding and kinetic energies of Hartree–Fock orbitals from PySCF 2.15.1. Those are in def2-TZVP. The level with the largest share (99%) of the orbital that ωB97X-D3(BJ)'s ion lacks is moved to ωB97M-V's vertical ionisation energy, as is any that lies above that, and the others keep Hartree–Fock's energies, which are often too deep. The rates depend strongly on those levels, so they're rougher than the peak. It's the total over all the ions that a collision gives, but leaves out excitation followed by autoionisation. Orbitals of like energies are listed together. Atoms beyond Ne have that basis uncontracted, and SBKJC core potentials, after Huo and Kim (Chem. Phys. Lett. 319, 576). Ionisation from those cores is left out.", "on_G₀W₀'s_levels": "The same sum, on ωB97X-D3(BJ)'s orbitals in that basis, with their binding energies from PySCF's G₀W₀ (density-fitted, by analytic continuation), and with no level moved. Each estimates a band of the photoelectron spectrum, without spin–orbit coupling, though beyond about 20 eV a real band often breaks up into satellites. Levels that DFT puts deeper than 40 eV only keep DFT's energies, and are marked so. A level's make-up is Löwdin's, in the free atoms' orbitals. Each spin has levels of its own, which only roughly stand for the ion's multiplets.", "dipole_and_polarisability": "ωB97M-V without its VV10 term, in PySCF, with all electrons in x2c-TZVPPall and diffuse functions. The polarisability is the electronic part alone, from the dipole in small static fields."}, "checks_against_measurements": ["On 13 measured peak cross sections of main-group molecules (etchants, CO2 and halides of Si, Ga, Ge and Sn), BEB on Hartree–Fock's levels is off by a mean of 1.54 Å² (20.6%), and it misses the limits that were set beforehand (20% in values, 50% in their differences, and 85% of those with the right sign). Its mean signed error is -9.8%, and its largest is 3.71 Å². Its differences between related molecules are 38% off, and 10 of the 11 that are clearly not zero have the right sign. On those 13, BEB on G₀W₀'s levels is off by 22.7%, and misses the limits too. On 7 more (alcohols, oxides of nitrogen and C2H2), which are too few to judge, the two are off by 12.5% and 20.6%, or 16.1% and 19.5% with a rough value for SiMe4.", "The rates, and the cross sections away from the peak, aren't checked.", "On 240 measured photoelectron bands up to 20 eV, of 50 small closed-shell molecules with no metal (matched in order), G₀W₀ is off by a mean of 0.24 eV (1.6%) and at most 1.0 eV, which passes the limit of 3% that was set beforehand. On 58 measured first bands of closed shells, many with heavy atoms, G₀W₀ is off by a mean of 0.15 eV (1.3%) and at most 0.5 eV, which passes the limit of 3% that was set beforehand. Radicals' aren't checked.", "On 16 measured polarisabilities (of hydrides, halides, three metallocenes and OsO4), ωB97M-V is off by a mean of 0.31 Å³ (3.6%), which passes the limit of 6% that was set beforehand, as do its trends. It had no case like this one, so this counts as unchecked."], "vertical_ionisation_energy_eV": {"ωB97M-V": 7.56, "PBE0-D3(BJ)": 7.56, "r²SCAN-D4": 7.63, "B2GP-PLYP-D3(BJ)": 7.51, "CCSD(T)": 7.52}, "Hartree–Fock_orbitals_[binding_eV,kinetic_eV,electrons]": [[8.2, 22.9, 1, "moved to the ionisation energy"], [9.3, 40.2, 2], [11.5, 32.7, 1], [12.3, 35.6, 1], [13.4, 28.8, 2], [13.4, 37.5, 2], [13.7, 27.6, 1], [14.3, 30.4, 2], [14.6, 25.3, 1], [15.4, 26.5, 2], [16.8, 31.7, 3], [17.1, 30.2, 1], [17.2, 25.0, 2], [21.9, 38.7, 2], [24.0, 39.4, 2], [27.4, 38.7, 2], [31.1, 252.6, 2], [31.5, 350.6, 8], [32.6, 142.4, 2], [122.7, 166.8, 6], [178.7, 88.6, 2], [305.8, 436.0, 6], [422.7, 601.9, 2]], "BEB_cross_section_Å²": {"8 eV": 0.0682, "10 eV": 0.491, "12 eV": 1.08, "15 eV": 2.33, "20 eV": 5.26, "30 eV": 9.52, "50 eV": 13.0, "70 eV": 13.8, "100 eV": 13.4, "200 eV": 10.8, "500 eV": 6.49, "1000 eV": 4.02}, "its_peak": {"eV": 74, "Å²": 13.8}, "BEB_rate_coefficient_for_Maxwellian_electrons_m³_per_s": {"kT = 2 eV": {"value": 6.2e-16, "with_the_methods'_highest_and_lowest_ionisation_energies": [6e-16, 6.3e-16]}, "kT = 3 eV": {"value": 3.8e-15, "with_the_methods'_highest_and_lowest_ionisation_energies": [3.7e-15, 3.8e-15]}, "kT = 5 eV": {"value": 2.1e-14, "with_the_methods'_highest_and_lowest_ionisation_energies": [2e-14, 2.1e-14]}, "kT = 10 eV": {"value": 9.9e-14, "with_the_methods'_highest_and_lowest_ionisation_energies": [9.8e-14, 9.9e-14]}}, "on_G₀W₀'s_levels": {"G₀W₀_levels_[binding_eV,kinetic_eV,electrons,make-up]": [[7.7, 25.5, 1, "50% Ga 4p, 25% Ga 4s"], [8.4, 41.3, 2, "66% N 2p"], [10.9, 38.0, 1, "34% H 1s, 26% N 2p"], [11.4, 39.3, 1, "34% H 1s, 28% N 2p"], [12.6, 38.1, 2, "64% C 2p, 20% H 1s"], [12.7, 29.5, 2, "52% C 2p, 45% H 1s"], [13.2, 27.8, 1, "42% C 2p, 36% H 1s"], [13.5, 31.5, 2, "46% C 2p, 35% H 1s"], [13.7, 26.3, 1, "34% H 1s, 33% C 2p"], [14.5, 27.1, 2, "58% C 2p, 33% H 1s"], [15.6, 32.6, 4, "45% C 2p, 23% N 2p"], [15.9, 25.5, 2, "58% C 2p, 25% H 1s"], [19.6, 43.2, 2, "27% H 1s, 24% C 2p"], [21.4, 42.6, 2, "39% C 2s, 32% H 1s"], [24.0, 63.8, 2, "48% C 2s, 24% H 1s"], [25.8, 343.5, 10, "97% Ga 3d"], [27.5, 56.9, 2, "41% N 2s, 26% C 2s"], [104.8, 165.6, 6, "100% Ga 3p", "DFT's"], [155.6, 87.9, 2, "99% Ga 3s", "DFT's"], [279.9, 435.5, 6, "99% C 1s", "DFT's"], [391.7, 601.4, 2, "100% N 1s", "DFT's"]], "BEB_cross_section_Å²": {"8 eV": 0.0423, "10 eV": 0.597, "12 eV": 1.27, "15 eV": 2.84, "20 eV": 6.2, "30 eV": 10.9, "50 eV": 14.6, "70 eV": 15.4, "100 eV": 14.9, "200 eV": 11.9, "500 eV": 7.19, "1000 eV": 4.45}, "its_peak": {"eV": 72, "Å²": 15.4}, "BEB_rate_coefficient_for_Maxwellian_electrons_m³_per_s": {"kT = 2 eV": 7.2e-16, "kT = 3 eV": 4.5e-15, "kT = 5 eV": 2.4e-14, "kT = 10 eV": 1.1e-13}, "agreement": "Its first level, at 7.69 eV, is 2% above ωB97M-V's vertical ionisation energy. Its peak is 11% above that on Hartree–Fock's levels, and its rate at kT = 3 eV is 19% above theirs."}, "in_ωB97M-V": {"dipole_moment_D": 0.96, "mean_polarisability_Å³": 12.5}, "atoms_in_ωB97X-D3(BJ)_Å": "Ga 0.000 0.000 0.000; H 1.485 -0.105 -0.582; C -2.596 -0.085 1.787; C -1.373 -0.594 2.535; N -0.160 -0.568 1.739; C 0.998 -1.054 2.467; H -2.797 -0.694 0.891; H -3.489 -0.125 2.430; H -2.458 0.960 1.463; H -1.228 0.012 3.452; H -1.564 -1.629 2.885; H 1.898 -1.018 1.834; H 1.196 -0.445 3.371; H 0.859 -2.102 2.799", "run_times": ["ωB97X-D3(BJ) relaxations of a neutral species, with its vibrations, and its single points in four functionals and with spin–orbit coupling, and its ions at that structure, its Hartree–Fock orbitals and its dipole in small fields, in PySCF (14 atoms): 1,291 s on 4 vCPUs (AMD EPYC).", "ωB97X-D3(BJ) single points of a neutral and its cation, with the neutral's Hartree–Fock orbitals and G0W0 levels, in PySCF (14 atoms): 162 s on 4 vCPUs (AMD EPYC)."]}